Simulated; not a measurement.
{"formula": "Rb3Cd2SbO6", "space_group": "C2/m", "property": "orbital make-up of the electronic states", "method": {"name": "r²SCAN, with Löwdin's projections of the states", "program": "our DFT code", "known_error": "In our tests on 61 crystals, our DFT code and VASP agreed within 0.05 eV on a centre and 1 point on a share nine times in ten, but another choice of orbitals often changes a share by 10 to 60% of itself, and typically moves a centre by 0.1 eV, or by 0.3 for an early metal's d and 0.7 for a metal's p."}, "notes": ["Our DFT code projects the states on free atoms' orbitals, made orthogonal by Löwdin's method, and our own script averages over energy, so counts and shares are approximate.", "A shell's centre is the mean energy of the middle 80% of its filled states, over all its element's atoms, and its marks are the means around their 10% and 90% points. Its count includes its share of the bonds, so a formally empty shell has one too.", "What a shell has below the lowest energy that is counted, as in the 2s bands of N, O and F, is left out, so its count can be short.", "In our tests against measurement (in arXiv:1505.05245 and arXiv:2007.11150), r²SCAN put the d states of Zn and Cd 1.6 to 3.2 eV too high.", "Energies are from the valence-band top, and states are counted down to −12 eV, or −17 for Rb 4p, Cd 4d and Sb 5s. A shell may have gaps between its marks, so its centre is a mean and needn't be a level. Weight in a distant band can pull a mark far out, and the centre too.", "The shares of the highest filled and the lowest empty state are means over any states that are degenerate with them. Those within 0.3 eV can differ, since a flatter band nearby can outweigh that state.", "These states are calculated without spin–orbit coupling, which would split Rb 4p and Sb 5p.", "The remaining notes are on the crystal's structure and ground state.", "The gap of an oxide of Zn, Cd, In or tetravalent Sn in r²SCAN is often half the real one."], "caution": "Some of these results are doubtful; see the notes after them.", "structure": {"cell": {"a": 5.852, "b": 10.155, "c": 6.639, "beta": 106.82}, "sites": [["Rb", "2a", 0, 0, 0], ["Rb", "4g", 0, 0.3251, 0], ["Cd", "4h", 0, 0.166, 0.5], ["Sb", "2d", 0, 0.5, 0.5], ["O", "4i", 0.2711, 0, 0.6804], ["O", "8j", 0.2047, 0.355, 0.6744]], "relaxed_in": "r²SCAN", "starting_structure": "a calculated one from the Alexandria database"}, "values": {"filled_shells": {"Rb 4p": {"electrons_per_atom": 5.9, "centre_eV": -10.3, "lower_mark_eV": -11.3, "upper_mark_eV": -9.7}, "Cd 4d": {"electrons_per_atom": 10.0, "centre_eV": -6.42, "lower_mark_eV": -6.7, "upper_mark_eV": -5.4}, "Sb 5s": {"electrons_per_atom": 0.7, "centre_eV": -7.25, "lower_mark_eV": -7.5, "upper_mark_eV": -6.2}, "Sb 5p": {"electrons_per_atom": 1.1, "centre_eV": -3.66, "lower_mark_eV": -5.2, "upper_mark_eV": -3.1}, "O 2p": {"electrons_per_atom": 5.2, "centre_eV": -1.79, "lower_mark_eV": -4.7, "upper_mark_eV": -0.3}}, "shares_within_0.3_eV_of_the_valence_band_top_percent": {"O 2p": 91, "Cd 4d": 6, "the rest": 2}, "shares_within_0.3_eV_of_the_conduction_band_bottom_percent": {"O 2p": 16, "Sb 5s": 5, "the rest": 78}, "shares_of_the_highest_filled_state_percent": {"O 2p": 92, "Cd 4d": 6, "the rest": 2}, "shares_of_the_lowest_empty_state_percent": {"O 2p": 12, "Sb 5s": 5, "the rest": 83}}, "ground_state": {"method": "r²SCAN", "program": "our DFT code", "energy_above_hull_meV_per_atom": 6, "magnetic_order": "none"}, "notes_on_the_results": {"notes": ["The highest energy at which Rb 4p holds most of the states is −9.47 eV, and the next band begins 1.95 eV above that.", "The rest of the states lies in shells that aren't named, such as most elements' outer s, or in no orbital, as between the atoms. At the conduction-band bottom it is so large that the named shells are a poor description. Most metals' empty p shells aren't projected on, so their neighbours' counts and shares take in part of that weight."]}, "run_times": {"this_property": ["Our DFT code, r²SCAN single point with density of states (12 atoms, 100 k-points, 1,296-point k-mesh for the density of states): 36 s on 16 vCPUs (Intel Xeon)."]}}